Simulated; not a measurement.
{"formula": "ZnMnSnSe4", "space_group": "Imma", "property": "band gap", "method": {"name": "HSE06, without phonons or spin–orbit coupling", "program": "dft", "known_error": "In our tests HSE06 left no gap in two magnets that are measured to have one of about 1 eV or more."}, "notes": ["The calculation keeps the crystal's symmetry, so it could miss a gap that needs orbitals or charges to order, or atoms to pair.", "The remaining notes are on the crystal's structure and ground state.", "Without a U, r²SCAN can turn an insulating sulfide or selenide with moments into a metal, as r²SCAN did GaV₄S₈ in our tests, though most such metals had no gap in HSE06 either.", "r²SCAN can give a metal moments that are too large, or that the real one lacks, and can choose the wrong order."], "values": {"band_gap_eV": 0.0}, "structure": {"cell": {"a": 7.661, "b": 7.832, "c": 11.081}, "sites": [["Zn", "4e", 0, 0.25, 0.6438], ["Mn", "4c", 0.25, 0.25, 0.25], ["Sn", "4a", 0, 0, 0], ["Se", "8h", 0, 0.0182, 0.2439], ["Se", "8i", 0.2495, 0.25, 0.4945]], "relaxed_in": "r²SCAN", "starting_structure": "a calculated one from the Alexandria database"}, "ground_state": {"method": "r²SCAN", "program": "dft", "energy_above_hull_meV_per_atom": 46, "band_gap_eV": 0.0, "band_gap_with_spin_orbit_eV": 0.0, "magnetic_order": "antiferromagnetic"}, "notes_on_the_results": {"notes": ["The valence and conduction bands overlap, by at least 0.29 eV."]}, "run_times": {"this_property": ["HSE06 single point with band energies, 2 runs (28 atoms, 15 k-points, bands at 9 k-points, spin-polarised): 93 to 94 s each on 32 vCPUs (AMD EPYC).", "PBEsol+U single point, 2 runs (28 atoms, 4 k-points, spin-polarised): 15 to 18 s each on 4 vCPUs (AMD EPYC).", "PBEsol+U search for the lowest filling of the orbitals (28 atoms, 4 k-points, spin-polarised, light settings): 19 s on 4 vCPUs (AMD EPYC).", "Together these used 1.7 vCPU-hours."]}}